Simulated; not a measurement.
{"subject": "Diffusion of one Ir adatom at an A step (with a square microfacet) of Ru(0001)", "series": ["Adatoms at an A step (with a square microfacet) of Ru(0001), in which the adatom changes", "Ir adatoms at an A step (with a square microfacet) of metals' close-packed faces, in which the substrate's metal changes"], "substrate": "The cell has Ru₁₀₈ and one adatom, in 8.07 × 19.12 Å at 90°, and is 24.5 Å high. It was cut from the hcp crystal (a = 2.691 Å in PBEsol, and r²SCAN+rVV10's c/a of 1.577), with close-packed rows along x, and its lowest 54 atoms are held. The slab is the vicinal (1 0 -1 8) face, whose straight steps have no kinks and lie only four or five rows apart. The clean slab was relaxed in each semilocal method, also from one random shake, which found nothing lower by over 0.02 eV. No other reconstruction was tried, whatever the real face does.", "method": {"PBEsol": "Plane-wave PAW in the DFT code, with a cutoff of 420 eV (the middle of a smooth one), 4 × 2 k-points shifted off Γ, Gaussian smearing of 0.15 eV extrapolated to zero, and a dipole correction. Sites and saddles were run without spin, unless a test of each found a lower magnetic state. Each site and saddle is converged to 0.03 eV/Å on DFT's own forces, and each saddle's DFT curvature along its path is negative or nearly zero, unless a doubt says otherwise. Forces had an SCF tolerance of 1e-6 eV an atom, which is looser than the default. Each energy had the default, and the program's search for lower electronic states. In a magnetic slab that search keeps the order of the slab's moments.", "r²SCAN+rVV10": "Converged in the same way at its own lattice constant (+0.2%), with a cutoff of 570 eV. Its points began at PBEsol's, and it had no search of its own for other sites or paths.", "RPBE": "Converged in the same way at its own lattice constant (+1.6%), with a cutoff of 420 eV. Its points began at PBEsol's, and it had no search of its own for other sites or paths.", "search": "The learned potential PET-MAD-S v1.6.0 and then PET-OMAD-S v1.0.0, corrected to this case's 39 PBEsol points, proposed the structures. From 18 unlike places it found 7 sites and traced 4 paths between sites, and 2 exchanges with one surface atom, of which DFT followed the lowest if it came within about 0.6 eV of the hops. Every energy here is DFT's, but which sites a saddle joins, and the stability of each point in other directions, rest on that corrected potential.", "left_out": "The energies have no zero-point or thermal part, and no spin–orbit coupling. The cell is neutral, and the surface has no defects but those named."}, "known_errors": ["Against 5 measured barriers along steps, r²SCAN+rVV10's median error is 35% (0.27 eV), and against 10 measured Ehrlich–Schwoebel barriers it is 0.15 eV (120% of their mean size), with 0.68 eV the worst. PBEsol's are 39% and 136%, and RPBE's 30% and 98%. Always guessing the median measured value would err by 18% and 0.05 eV (44%), so both miss our marks. It was noticed afterwards that one measured descent probably counts from a trap at the step's brink. Counted so, r²SCAN+rVV10's median error falls to 0.10 eV (85%), which still misses. Real steps have kinks, at which descent can be easier. On flat faces, mostly of metals, r²SCAN+rVV10's barriers have a median error of 26% against 87 measurements, which misses our mark of 20%.", "Against 26 measured adsorption energies of metal atoms, nearly all on metals, r²SCAN+rVV10's median error is 26% (0.53 eV; always guessing the measured median gives 15%), and it binds too strongly in 21. That misses our mark of 10%.", "A harder search from other starts, begun on another potential, was made for 7 random cases of this sort (1 slower one had not ended, and may do worse). It changed none of 27 barriers by over 0.03 eV, and 1 more had a value in only one of the searches. Rearranged structures are only met by chance, and it met one over 0.1 eV below the usual search's lowest in none of those cases.", "In 4 random cases at steps, one more layer with a finer k-mesh and more vacuum changed barriers by a mean of 0.02 eV (4% of their mean size) and at most 0.05 eV, and adsorption energies by a mean of 0.01 eV (1% or less of their mean size) and at most 0.01 eV. It changed one case's Ehrlich–Schwoebel barriers by more, from +0.09 to -0.06 eV by a hop, and from -0.07 to -0.16 by exchange. Wider terraces weren't tried. "], "meanings": "An adsorption energy is from the clean slab and the free atom, and is negative where the atom binds. The terrace's hop runs along the step, between the first and second rows behind the edge's own. A barrier for descending counts from the lowest site at the brink, or from the terrace's if the brink has none. An Ehrlich–Schwoebel barrier is the descent's saddle less that of the terrace's hop. In an exchange the adatom takes the place of an atom of the edge, and pushes it out to the step's foot. Exchange on the terrace and along the foot isn't covered, though on some (100) faces it is the terrace's easier move.", "doubts": ["Some of these results are doubtful; see the notes after them."], "energies_eV": {"barrier for hopping along the step's foot": {"PBEsol": 1.258, "r²SCAN+rVV10": 1.242, "RPBE": 1.113}, "barrier for descending by a hop": {"PBEsol": 0.975, "r²SCAN+rVV10": 0.977, "RPBE": 0.812}, "Ehrlich–Schwoebel barrier, by a hop": {"PBEsol": 0.322, "r²SCAN+rVV10": 0.366, "RPBE": 0.191}, "barrier for descending by exchange": {"PBEsol": 0.568, "r²SCAN+rVV10": 0.492, "RPBE": 0.544}, "Ehrlich–Schwoebel barrier, by exchange": {"PBEsol": -0.085, "r²SCAN+rVV10": -0.12, "RPBE": -0.077}, "energy at the step's foot, from the terrace": {"PBEsol": -1.35, "r²SCAN+rVV10": -1.296, "RPBE": -1.076}, "adsorption energy at the step's foot": {"PBEsol": -8.199, "r²SCAN+rVV10": -7.403, "RPBE": -6.477}}, "agreement_between_methods": ["The barrier for hopping along the step's foot spans 0.145 eV among these 3 methods, or 12% of their mean size.", "The adsorption energy at the step's foot spans 1.722 eV among these 3 methods, or 23% of their mean size.", "Of descent by a hop and descent by exchange, descent by exchange is lower in PBEsol, r²SCAN+rVV10 and RPBE.", "They agree on the sign of each energy that more than one of them gives."], "rates_per_second": {"about": "At 25, 100, 250 and 400 °C, for crossing one copy of that saddle from the site that its barrier counts from, by transition-state theory with no tunnelling or recrossing. Every method takes PBEsol's prefactors, which treat the adatom alone, on a held slab, as a quantum harmonic oscillator. The prefactors haven't been checked against measurements, and an error of 0.1 eV in a barrier changes a rate 49-fold at 25 °C and 5.6-fold at 400 °C.", "hopping on the terrace": {"prefactor": "2.8e12, 2.8e12, 2.8e12, 2.8e12 (from vibrations of 2.8, 2.9 and 4.9 THz at the site, and 3.0 and 4.7 THz across the saddle)", "PBEsol": "2.0e1, 3.5e3, 1.2e6, 3.2e7", "r²SCAN+rVV10": "9.3e1, 1.2e4, 3.0e6, 6.3e7", "RPBE": "1.5e2, 1.8e4, 3.9e6, 7.9e7", "fastest_over_slowest": "7.6, 5, 3.2, 2.5"}, "hopping along the step's foot": {"prefactor": "4.4e12, 4.4e12, 4.4e12, 4.4e12 (from vibrations of 3.1, 3.1 and 4.6 THz at the site, and 2.2 and 4.8 THz across the saddle)", "PBEsol": "2.4e-9, 4.5e-5, 3.3e0, 1.7e3", "r²SCAN+rVV10": "4.5e-9, 7.4e-5, 4.7e0, 2.2e3", "RPBE": "6.8e-7, 4.1e-3, 8.3e1, 2.0e4", "fastest_over_slowest": "2.8e2, 91, 25, 12"}, "descending by a hop": {"prefactor": "2.5e12, 2.5e12, 2.5e12, 2.5e12 (from vibrations of 2.6, 2.8 and 4.9 THz at the site, and 2.9 and 5.0 THz across the saddle)", "PBEsol": "8.4e-5, 1.7e-1, 1.0e3, 1.3e5", "r²SCAN+rVV10": "7.7e-5, 1.6e-1, 9.8e2, 1.2e5", "RPBE": "4.8e-2, 2.7e1, 3.8e4, 2.1e6", "fastest_over_slowest": "6.2e2, 1.7e2, 39, 17"}, "descending by exchange": {"prefactor": "2.8e12, 2.8e12, 2.8e12, 2.8e12 (assumed to be that for hopping on the terrace, so these rates may be tenfold off or more)", "PBEsol": "7.0e2, 5.9e4, 9.4e6, 1.6e8", "r²SCAN+rVV10": "1.3e4, 6.3e5, 5.1e7, 5.8e8", "RPBE": "1.8e3, 1.3e5, 1.6e7, 2.3e8", "fastest_over_slowest": "19, 11, 5.4, 3.7"}}, "sites_and_saddles_in_PBEsol": {"terrace site": {"nearest_neighbours_A": "3 Ru at 2.40", "distance_beyond_the_edge's_row_A": -2.96, "height_over_the_edge's_row_A": 1.77, "most_displaced_atom_of_the_slab": "Ru, by 0.17 Å", "adatom's_Bader_charge_e": -0.32, "adatom's_Hirshfeld_moment_muB": 0.0, "change_in_the_work_function_eV": -0.18, "atoms_around_the_adatom_A": "Ir 0.00 0.00 0.00; Ru 1.48 1.21 -1.46; Ru -1.48 1.21 -1.46; Ru 0.00 -1.31 -2.02; Ru 0.00 3.37 -1.07; Ru 2.71 -1.17 -2.04; Ru -2.71 -1.17 -2.04; Ru 0.00 0.81 -3.71"}, "saddle on the terrace": {"nearest_neighbours_A": "1 Ru at 2.35, 1 Ru at 2.36, 1 Ru at 2.73", "distance_beyond_the_edge's_row_A": -3.48, "height_over_the_edge's_row_A": 1.87, "most_displaced_atom_of_the_slab": "Ru, by 0.20 Å", "adatom's_Bader_charge_e": -0.33, "adatom's_Hirshfeld_moment_muB": 0.0, "change_in_the_work_function_eV": -0.16, "adatom's_rough_share_of_the_motion_along_the_path": 0.87, "atoms_around_the_adatom_A": "Ir 0.00 0.00 0.00; Ru -0.94 -0.79 -2.01; Ru 0.59 1.78 -1.43; Ru 1.82 -0.66 -1.94; Ru -2.21 1.66 -1.48; Ru 0.46 -2.93 -2.53; Ru 3.21 1.67 -1.51; Ru -0.86 1.33 -3.69; Ru -0.87 3.86 -1.06; Ru -3.60 -0.65 -2.03"}, "site at the brink": {"energy_over_the_terrace_site_eV": 0.006, "nearest_neighbours_A": "2 Ru at 2.40, 1 Ru at 2.44", "distance_beyond_the_edge's_row_A": -0.56, "height_over_the_edge's_row_A": 1.74, "most_displaced_atom_of_the_slab": "Ru, by 0.22 Å", "adatom's_Bader_charge_e": -0.34, "adatom's_Hirshfeld_moment_muB": 0.0, "change_in_the_work_function_eV": -0.11, "atoms_around_the_adatom_A": "Ir 0.00 0.00 0.00; Ru -1.48 1.09 -1.53; Ru 1.48 1.09 -1.53; Ru 0.00 -1.36 -2.02; Ru 2.70 -1.23 -2.05; Ru -2.70 -1.23 -2.05; Ru 0.00 0.74 -3.66"}, "saddle of the descent by a hop": {"energy_over_the_terrace_site_eV": 0.981, "nearest_neighbours_A": "2 Ru at 2.32", "distance_beyond_the_edge's_row_A": 0.94, "height_over_the_edge's_row_A": 1.67, "most_displaced_atom_of_the_slab": "Ru, by 0.11 Å", "adatom's_Bader_charge_e": -0.31, "adatom's_Hirshfeld_moment_muB": 0.0, "change_in_the_work_function_eV": -0.03, "adatom's_rough_share_of_the_motion_along_the_path": 0.94, "atoms_around_the_adatom_A": "Ir 0.00 0.00 0.00; Ru 1.42 -0.52 -1.76; Ru -1.42 -0.52 -1.76; Ru 0.00 -2.68 -2.29; Ru -1.36 1.55 -3.41; Ru 1.36 1.55 -3.41; Ru 0.00 -0.72 -3.95"}, "saddle of the descent by exchange": {"energy_over_the_terrace_site_eV": 0.574, "nearest_neighbours_A": "1 Ru at 2.33, 1 Ru at 2.40, 1 Ru at 2.53", "distance_beyond_the_edge's_row_A": -0.52, "height_over_the_edge's_row_A": 1.35, "most_displaced_atom_of_the_slab": "Ru, by 1.20 Å, with its neighbours 1 Ir at 2.33, 1 Ru at 2.36, 1 Ru at 2.39, 1 Ru at 2.63 Å", "adatom's_Bader_charge_e": -0.36, "adatom's_Hirshfeld_moment_muB": 0.0, "change_in_the_work_function_eV": 0.0, "adatom's_rough_share_of_the_motion_along_the_path": 0.37, "atoms_around_the_adatom_A": "Ir 0.00 0.00 0.00; Ru -1.20 1.76 -0.95; Ru 0.84 -1.49 -1.69; Ru 2.10 0.83 -1.14; Ru -1.88 -1.38 -1.60; Ru 0.81 0.62 -3.32; Ru -3.36 0.77 -1.14; Ru -1.87 0.62 -3.22; Ru 3.51 -1.39 -1.68; Ru -0.50 2.97 -2.85"}, "site at the step's foot": {"energy_over_the_terrace_site_eV": -1.35, "nearest_neighbours_A": "2 Ru at 2.49, 2 Ru at 2.56, 1 Ru at 2.65", "distance_beyond_the_edge's_row_A": 2.25, "height_over_the_edge's_row_A": -0.02, "most_displaced_atom_of_the_slab": "Ru, by 0.07 Å", "adatom's_Bader_charge_e": -0.34, "adatom's_Hirshfeld_moment_muB": 0.0, "change_in_the_work_function_eV": 0.0, "atoms_around_the_adatom_A": "Ir 0.00 0.00 0.00; Ru 1.41 -0.11 -2.05; Ru -1.41 -0.11 -2.05; Ru -1.34 -2.14 -0.46; Ru 1.34 -2.14 -0.46; Ru 0.00 2.14 -1.56; Ru 0.00 -2.41 -2.59; Ru 2.70 2.16 -1.61; Ru -2.70 2.16 -1.61; Ru 0.00 1.12 -3.97"}, "saddle along the step's foot": {"energy_over_the_terrace_site_eV": -0.091, "nearest_neighbours_A": "1 Ru at 2.38, 1 Ru at 2.53, 2 Ru at 2.72", "distance_beyond_the_edge's_row_A": 2.68, "height_over_the_edge's_row_A": 0.02, "most_displaced_atom_of_the_slab": "Ru, by 0.16 Å", "adatom's_Bader_charge_e": -0.32, "adatom's_Hirshfeld_moment_muB": 0.0, "change_in_the_work_function_eV": -0.01, "adatom's_rough_share_of_the_motion_along_the_path": 0.96, "atoms_around_the_adatom_A": "Ir 0.00 0.00 0.00; Ru 0.00 -0.50 -2.33; Ru 0.00 -2.45 -0.61; Ru 1.32 1.68 -1.69; Ru -1.33 1.68 -1.69; Ru 2.69 -0.50 -2.21; Ru -2.70 -0.50 -2.21; Ru 2.69 -2.60 -0.59; Ru -2.70 -2.60 -0.59; Ru 1.35 -2.80 -2.72; Ru -1.36 -2.80 -2.72"}}, "clean_surface": {"work_function_eV": {"PBEsol": 4.84, "r²SCAN+rVV10": 4.81, "RPBE": 4.54}, "largest_Hirshfeld_moment_of_an_atom_muB": {"PBEsol": 0.0, "r²SCAN+rVV10": 1.0, "RPBE": 0.0}}, "free_atom": {"moment_muB": {"PBEsol": 3.0, "r²SCAN+rVV10": 3.0, "RPBE": 3.0}}, "notes_on_the_results": {"doubts": ["The clean slab is magnetic in r²SCAN+rVV10 (up to 1.00 μB on an atom), but not in PBEsol and RPBE. That magnetism may be an error of the functional, which its values then carry."]}, "run_times": ["r²SCAN+rVV10 relaxation of a bulk metal in the DFT code (2 atoms): 12 s on 8 vCPUs (AMD EPYC).", "r²SCAN+rVV10 relaxation of a clean slab (108 atoms): 6,406 s on 16 vCPUs (AMD EPYC).", "PBEsol relaxation of a bulk metal in the DFT code (2 atoms): 8 s on 8 vCPUs (AMD EPYC).", "PBEsol relaxation of a clean slab, 2 runs (108 atoms): 129 to 625 s each on 16 vCPUs (AMD EPYC).", "search for sites and paths on the learned potential PET-MAD-S v1.6.0 (109 atoms): 247 s on 8 vCPUs (Intel Xeon).", "PBEsol single points that steer the search in the DFT code, 7 runs (109 atoms): 210 to 373 s each on 16 vCPUs (AMD EPYC, Intel Xeon).", "search for sites and paths on the learned potential PET-OMAD-S v1.0.0, corrected to the DFT points so far, 3 runs (109 atoms): 298 to 511 s each on 8 vCPUs (AMD EPYC, Intel Xeon).", "PBEsol points that settle a minimum, and its search for lower states, in the DFT code, 3 runs (109 atoms): 527 to 1,068 s each on 16 vCPUs (AMD EPYC, Intel Xeon).", "PBEsol points that settle a saddle, and its search for lower states, in the DFT code, 4 runs (109 atoms): 682 to 3,234 s each on 16 vCPUs (AMD EPYC, AMD EPYC 9755, Intel Xeon).", "PBEsol single point of a clean slab, with the search for lower states, in the DFT code (108 atoms): 435 s on 16 vCPUs (AMD EPYC).", "PBEsol states of a free atom in the DFT code (1 atoms): 30 s on 8 vCPUs (AMD EPYC).", "PBEsol single points for the adatom's vibrations in the DFT code, 6 runs (109 atoms): 368 to 1,154 s each on 16 vCPUs (AMD EPYC, AMD EPYC 9755, Intel Xeon).", "single point of the clean slab, with no result as it ran out of memory: 7,143 s on 16 vCPUs (Intel Xeon).", "r²SCAN+rVV10 single point of a clean slab, with the search for lower states, in the DFT code (108 atoms): 8,867 s on 32 vCPUs (AMD EPYC 9755).", "r²SCAN+rVV10 states of a free atom in the DFT code (1 atoms): 242 s on 8 vCPUs (AMD EPYC).", "r²SCAN+rVV10 points that settle a minimum, and its search for lower states, in the DFT code, 3 runs (109 atoms): 3,289 to 9,633 s each on 32 vCPUs (AMD EPYC, AMD EPYC 9755).", "r²SCAN+rVV10 points that settle a saddle, and its search for lower states, in the DFT code, 4 runs (109 atoms): 5,237 to 16,188 s each on 32 vCPUs (AMD EPYC, AMD EPYC 9755, Intel Xeon).", "RPBE relaxation of a bulk metal in the DFT code (2 atoms): 8 s on 8 vCPUs (AMD EPYC).", "RPBE relaxation of a clean slab, 2 runs (108 atoms): 229 to 538 s each on 16 vCPUs (AMD EPYC).", "RPBE single point of a clean slab, with the search for lower states, in the DFT code (108 atoms): 675 s on 16 vCPUs (AMD EPYC).", "RPBE states of a free atom in the DFT code (1 atoms): 49 s on 8 vCPUs (AMD EPYC).", "RPBE points that settle a minimum, and its search for lower states, in the DFT code, 3 runs (109 atoms): 607 to 919 s each on 16 vCPUs (AMD EPYC, Intel Xeon 6975P-C).", "RPBE points that settle a saddle, and its search for lower states, in the DFT code, 4 runs (109 atoms): 1,087 to 2,017 s each on 16 vCPUs (AMD EPYC, Intel Xeon)."]}